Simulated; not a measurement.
{"property": "local vibrational modes of a defect", "host": "bulk 2H-WS₂", "formula": "WS2", "defect": "N on a site of S paired with a vacancy of W", "symbol": "N_S–v_W", "charge": "0", "space_group_of_the_host": "P6_3/mmc", "series": ["Local modes of N on a site of S paired with another defect, in bulk 2H-WS₂", "Local modes of N_S–v_W in bulk 2H-WS₂, by charge", "Local modes of N_S–v_W(0) across hosts"], "method": "Every value is calculated by DFT, and not measured, in the plane-wave PAW program VASP 6.6.1, and is in the meta-GGA r²SCAN unless it's under another method's name. The cell has 72 sites, on the measured lattice (Schutte et al., Journal of Solid State Chemistry, 1987, doi:10.1016/0022-4596(87)90057-0), with one mean-value k-point, a cutoff of 500 eV and the PAW files N_GW_new, S_GW and W_sv_GW. Each run began with a rough one in PBEsol. The form and spin that it starts from were the lowest at this charge in HSE06, in a search of many sites, shapes and spins in our DFT code, on an earlier build, in which this charge is stable for some Fermi levels. That leaves out states whose carrier spreads into the host's bands. Such a search misses a lower form in about 4% of cases. r²SCAN relaxed that start, and moved the light atom (N#1) by ±0.02 Å along three axes. The other force constants began as the perfect supercell's in r²SCAN, with guessed springs for new bonds. Those that a local mode needs were then calculated, by further moves along it, until at least 95% of it lay along calculated moves. That analysis is by our own code. To compare methods, the screened hybrid HSE06 and the GGAs PBEsol and RPBE were each set to relax the defect in that cell, and to move it there along the highest of those modes, up to three (only the highest of a degenerate set), allowing for a small change in their shape. All keep that one lattice. Each method's own would change its values. There is no dispersion term, spin–orbit coupling, temperature or zero-point expansion of the lattice.", "lab_check": "For modes of heavier atoms, r²SCAN passed a check against 45 measured lines in semiconductors, with none in an oxide. It found no mode for one. Its harmonic values of the rest were 2.0% off on average and 9% at worst, and its changes between defects in one host were 8% off, with the right sign in 269 of the 270 that were over 3%. HSE06 was about 2% off, and PBEsol and RPBE 3 to 4% too low. Over both H and heavier atoms, 45 isotope shifts were 4.6% off. Most of the measured lines were read in abstracts, reviews and tables, and no mode in a gap of the host's bands was among them.", "known_error": "In 95 defects in oxides, nitrides and other crystals with wide gaps, a cell of about twice this size changed local modes by 0.5% on average and 2.6% at most, but for one that relaxed otherwise. A 2×2×2 k-mesh changed those of about 120 defects by 0.2% on average and 3% at most. Harder PAW files at 950 eV changed 115 defects' modes by 0.5% on average and 7% at most. Moving every atom changed three defects' by at most 0.2%. A mode near a band's edge can count as local in one cell and not in another, and one can be missed if it's weakly localised, above all in a gap, or if it lies mostly on a displaced neighbour. Under 1,000 cm⁻¹ HSE06's values, which come from its forces, are now and then rough. ", "definitions": "A local mode here lies outside the perfect crystal's phonon bands (over 1% above their top, or in a gap and 2.5% clear of them), and has at least 30% of its kinetic energy on the light atoms and their neighbours. The defect's other atoms may have modes of their own, which are given apart, and only where they were calculated and lie over 2% above the bands. The point group is that of the atoms within about 3 Å of the defect, to 0.05 Å. Modes that it makes degenerate are given as one, at their mean, since the cell's shape and its k-points can split them, and can lower the point group too. Wavenumbers are harmonic unless they're called anharmonic, and are for each element's commonest isotope. Whether a mode shows in infrared absorption or Raman scattering isn't calculated. A light atom's force constants and own wavenumbers are with every other atom held, along its three principal axes, and aren't lines of a spectrum. Its quartiles are those of the wavenumbers among which its kinetic energy along that axis is shared once all atoms move. Inside the host's bands these are rough, since they rest mostly on the perfect crystal's force constants, and are no sharp lines. A small v is a vacancy.", "notes": ["In the search this charge was not stable in r²SCAN, so it may not occur in equilibrium."], "structure_in_r²SCAN": {"shape": "One N lies between the sites, with 1 S at 1.81 Å and 2 W at 2.02 to 2.05 Å. A 6-fold site of W is empty, 1.72 Å from the N. A 3-fold site of S is empty, 1.15 Å from the N. The two empty sites are 2.40 Å apart.", "point_group": "Cs", "atoms_Å": {"N#1": "0.000 0.000 0.000", "S#2": "-0.047 -0.002 -1.814", "W#3": "-0.242 1.942 -0.518", "W#4": "-1.811 -0.811 -0.507", "W#5": "-0.105 -3.615 -0.408", "W#6": "2.948 -3.619 -0.399"}, "largest_force_left_eV/Å": 0.009}, "electrons_in_r²SCAN": {"net_spin_μB": 1, "moments_in_the_atoms'_spheres_μB": {"W#4": 0.13, "W#5": 0.21, "W#6": 0.17}, "least_gap_within_one_spin_at_the_k_point_eV": 0.37, "energies_of_other_net_spins_above_it_unrelaxed_eV": {"3 μB": 0.32}}, "top_of_the_host's_phonon_bands_in_r²SCAN": "449 cm⁻¹, from the force constants of a perfect cell of 120 sites. Those lack the long-range field of the longest longitudinal optical waves, which may lie higher, or in a gap. Without that field a gap among the optical bands can also close, and a mode in it then isn't listed.", "local_modes": [{"r²SCAN_wavenumber_cm⁻¹": 675, "degeneracy": 1, "lies": "50% above the host's phonon bands", "shares_of_its_kinetic_energy": {"N#1": 0.81, "S#2": 0.17}, "moves_for_a_longest_of_1": {"N#1": "0.47 -0.29 0.83", "S#2": "0.02 -0.02 -0.30"}, "changes_of_bonds_with_those_moves": {"N#1–S#2": 1.14, "N#1–W#3": 0.59, "N#1–W#4": 0.54}, "direction_of_N#1's_move": "34° from the c axis", "isotopes_in_r²SCAN": [{"change": "¹⁵N in place of ¹⁴N at N#1", "wavenumber_cm⁻¹": 657, "shift_cm⁻¹": -18.2}, {"change": "³⁴S in place of ³²S at S#2", "wavenumber_cm⁻¹": 672, "shift_cm⁻¹": -3.3}], "by_method_cm⁻¹": {"r²SCAN": 675, "HSE06": 704, "PBEsol": 673, "RPBE": 653}, "methods'_range_as_%_of_their_mean": 7.5}, {"r²SCAN_wavenumber_cm⁻¹": 497, "degeneracy": 1, "lies": "11% above the host's phonon bands", "shares_of_its_kinetic_energy": {"N#1": 0.86, "S#2": 0.04, "W#4": 0.03, "W#3": 0.02}, "moves_for_a_longest_of_1": {"N#1": "-0.48 -0.88 -0.02", "S#2": "-0.08 -0.11 0.03"}, "changes_of_bonds_with_those_moves": {"N#1–W#3": 0.82, "N#1–W#4": -0.82}, "direction_of_N#1's_move": "89° from the c axis", "isotopes_in_r²SCAN": [{"change": "¹⁵N in place of ¹⁴N at N#1", "wavenumber_cm⁻¹": 483, "shift_cm⁻¹": -14.3}], "by_method_cm⁻¹": {"r²SCAN": 497, "HSE06": 503, "PBEsol": 484, "RPBE": 481}, "methods'_range_as_%_of_their_mean": 4.6}], "light_atoms_in_r²SCAN": [{"atom": "N#1", "neighbours_Å": {"S#2": 1.814, "W#3": 2.024, "W#4": 2.048}, "principal_axes": [{"axis": "0.50 -0.32 0.81", "force_constant_eV/Å²": 19.8, "own_wavenumber_cm⁻¹": 621, "quartiles_cm⁻¹": [680, 680, 680]}, {"axis": "0.50 0.87 0.03", "force_constant_eV/Å²": 11.7, "own_wavenumber_cm⁻¹": 476, "quartiles_cm⁻¹": [500, 500, 500]}, {"axis": "0.71 -0.38 -0.59", "force_constant_eV/Å²": 4.97, "own_wavenumber_cm⁻¹": 311, "quartiles_cm⁻¹": [290, 330, 350]}]}], "bonds_by_method_Å": {"N#1–S#2": {"r²SCAN": 1.814, "HSE06": 1.794, "PBEsol": 1.797, "RPBE": 1.827}}, "host_crystal": {"primitive_cell_Å": ["3.1530 0.0000 0.0000", "-1.5765 2.7306 0.0000", "0.0000 0.0000 12.3230"], "supercell_matrices": {"72 sites": [[-2, 2, 0], [-4, -2, 0], [1, 0, 1]]}}, "run_times": ["r²SCAN relaxation, force constants and local modes, in VASP, in the small cell (71 atoms): 5,390 s on 16 vCPUs (AMD EPYC).", "HSE06 relaxation and displacements, in VASP, in the small cell (71 atoms): 8,269 s on 32 vCPUs (AMD EPYC).", "PBEsol relaxation and displacements, in VASP, in the small cell (71 atoms): 1,589 s on 16 vCPUs (AMD EPYC).", "RPBE relaxation and displacements, in VASP, in the small cell (71 atoms): 1,144 s on 16 vCPUs (Intel Xeon).", "r²SCAN single point at another spin, in VASP, in the small cell (71 atoms): 278 s on 16 vCPUs (Intel Xeon)."]}